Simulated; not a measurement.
{"formula": "Ti8MoBi2", "space_group": "C2/m", "property": "Bader charges", "method": {"name": "r²SCAN, with Bader's analysis of the density", "program": "our DFT code", "known_error": "In our tests on over 100 crystals, our DFT code's and VASP's mean charges of an element differed by 0.01 e in the median, and by about 0.3 e at most, in perchlorates, where our DFT code's match a calculation with all the electrons."}, "notes": ["A Bader charge is not an oxidation state: in a salt it's usually smaller, and in an alloy it also counts how the atoms share the space.", "Our own script averages the atoms' charges, and gives any maximum of the density on a bond between two like atoms of a non-metal or metalloid to those atoms.", "Electrons between the atoms, as in an electride, count as an atom's unless the density has a maximum there.", "The values leave out spin–orbit coupling.", "The remaining notes are on the crystal's structure and ground state.", "r²SCAN can give a metal moments that are too large, or that the real one lacks, and can choose the wrong order."], "values": {"mean_charges_e": {"Ti": 0.65, "Mo": -2.13, "Bi": -1.54}, "mean_basin_volumes_Å3": {"Ti": 14.5, "Mo": 26.2, "Bi": 31.6}}, "structure": {"cell": {"a": 14.575, "b": 4.77, "c": 6.293, "beta": 110.36}, "sites": [["Ti", "4i", 0.0988, 0, 0.4127], ["Ti", "4i", 0.1442, 0, 0.893], ["Ti", "4i", 0.3344, 0, 0.8327], ["Ti", "4i", 0.4954, 0, 0.2462], ["Mo", "2a", 0, 0, 0], ["Bi", "4i", 0.3086, 0, 0.3295]], "relaxed_in": "r²SCAN", "starting_structure": "a calculated one from the Alexandria database"}, "ground_state": {"method": "r²SCAN", "program": "our DFT code", "energy_above_hull_meV_per_atom": 81, "magnetic_order": "antiferromagnetic"}, "run_times": {"this_property": ["Our DFT code, r²SCAN single point with Bader charges (22 atoms, 240 k-points, spin-polarised): 2.7 min on 16 vCPUs (AMD EPYC)."]}}